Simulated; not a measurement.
{"formula": "Mg2Ni3Ir", "space_group": "R-3m", "property": "orbital make-up of the electronic states", "method": {"name": "r²SCAN, with Löwdin's projections of the states", "program": "our DFT code", "known_error": "In our tests on 61 crystals, our DFT code and VASP agreed within 0.05 eV on a centre and 1 point on a share nine times in ten, but another choice of orbitals often changes a share by 10 to 60% of itself, and typically moves a centre by 0.1 eV, or by 0.3 for an early metal's d and 0.7 for a metal's p."}, "notes": ["Our DFT code projects the states on free atoms' orbitals, made orthogonal by Löwdin's method, and our own script averages over energy, so counts and shares are approximate.", "A shell's centre is the mean energy of the middle 80% of its filled states, over all its element's atoms, and its marks are the means around their 10% and 90% points. Its count includes its share of the bonds, so a formally empty shell has one too.", "Energies are from the Fermi level, and states are counted down to −12 eV. A shell may have gaps between its marks, so its centre is a mean and needn't be a level. Weight in a distant band can pull a mark far out, and the centre too.", "Densities of states are of both spins, and are converged to about 5%, except beside narrow peaks and in dips. Those at the Fermi level are averaged over about 0.1 eV, so beside a steep edge they take in its tail.", "The rest of the states lies in shells that aren't named, such as most elements' outer s, or in no orbital, as between the atoms. Most metals' empty p shells aren't projected on, so their neighbours' counts and shares take in part of that weight.", "These states are calculated without spin–orbit coupling, which would split Ir 5d."], "caution": "The crystal's structure or ground state is in some doubt; see the notes after the results.", "values": {"filled_shells": {"Ni 3d": {"electrons_per_atom": 8.9, "centre_eV": -1.96, "lower_mark_eV": -3.8, "upper_mark_eV": -0.6}, "Ir 5d": {"electrons_per_atom": 8.4, "centre_eV": -3.03, "lower_mark_eV": -4.8, "upper_mark_eV": -0.6}}, "states_at_the_fermi_level_per_eV_per_atom": 0.75, "mean_states_per_eV_per_atom_in_ranges_from_the_fermi_level": {"−1.5 to 0 eV": 1.48, "−0.3 to 0 eV": 0.75, "0 to 0.3 eV": 0.79, "0 to 1.5 eV": 0.53}, "shares_at_the_fermi_level_percent": {"Ni 3d": 63, "Ir 5d": 21, "the rest": 16}, "states_at_the_fermi_level_per_eV_per_atom_of_its_element": {"Ni 3d": 0.95, "Ir 5d": 0.94}}, "structure": {"cell": {"a": 4.786, "c": 12.346}, "sites": [["Mg", "6c", 0, 0, 0.3758], ["Ni", "9d", 0.5, 0, 0.5], ["Ir", "3a", 0, 0, 0]], "relaxed_in": "r²SCAN", "starting_structure": "a calculated one from the Alexandria database"}, "ground_state": {"method": "r²SCAN", "program": "our DFT code", "energy_above_hull_meV_per_atom": 32, "magnetic_order": "ferromagnetic", "kind_of_order_is_decided_in_this_method": false}, "notes_on_the_results": {"notes": ["Within 1.5 eV of the Fermi level the density of states, per eV and atom and averaged over about 0.1 eV, is highest (2.46) at −0.90 eV. Within 1.5 eV of the Fermi level it is lowest (0.28) at the upper end of that range.", "The remaining notes are on the crystal's structure and ground state.", "The crystal lies 32 meV per atom above another structure of this formula, one built by analogy with a form of Mg₂IrAl₃, in space group P6_3/mmc.", "The magnetic order is undecided, since the lowest states are too close to rank with confidence. DFT often gives a metal weak moments that the real one lacks, so this one's may not be real."]}, "run_times": {"this_property": ["Our DFT code, r²SCAN single point with density of states (6 atoms, 9×9×9 k-mesh, 17×17×17 k-mesh for the density of states, spin-polarised): 37 s on 16 vCPUs (AMD EPYC)."]}}